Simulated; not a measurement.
{"formula": "Sr4ZrN4", "space_group": "P-1", "property": "band gap", "method": {"name": "HSE06, without phonons or spin–orbit coupling, but for the values that name the coupling", "program": "dft", "known_error": "In our tests on 150 semiconductors to which it gave 1 to 4 eV, HSE06 missed the measured gap by 0.3 eV on average, and was up to about 1 eV too narrow in ionic ones."}, "notes": ["Coordinates of k are in the reciprocal axes of the conventional cell."], "structure": {"cell": {"a": 6.48, "b": 6.47, "c": 9.686, "alpha": 79.84, "beta": 71.52, "gamma": 67.68}, "sites": [["Sr", "2i", 0.0199, 0.2693, 0.4283], ["Sr", "2i", 0.0934, 0.7552, 0.1794], ["Sr", "2i", 0.2624, 0.2518, 0.0181], ["Sr", "2i", 0.4546, 0.2338, 0.6059], ["Zr", "2i", 0.3481, 0.7156, 0.7595], ["N", "2i", 0.1391, 0.516, 0.804], ["N", "2i", 0.2037, 0.9718, 0.6159], ["N", "2i", 0.3235, 0.4826, 0.3692], ["N", "2i", 0.3399, 0.8691, 0.9347]], "relaxed_in": "r²SCAN", "starting_structure": "a calculated one from the Materials Project"}, "values": {"band_gap_eV": 1.76, "gap_type": "indirect", "valence_top_at": "zone-boundary point k = (0.5, 0.5, 0)", "conduction_bottom_at": "Γ", "least_direct_gap_eV": 1.88, "least_direct_gap_at": "Γ", "band_gap_with_spin_orbit_eV": 1.76}, "ground_state": {"method": "r²SCAN", "program": "dft", "energy_above_hull_meV_per_atom": 0, "band_gap_eV": 1.27, "magnetic_order": "none"}, "notes_on_the_results": {"notes": ["Spin–orbit coupling doesn't change the gap in r²SCAN on this structure, and so is taken not to change HSE06's."]}, "run_times": {"this_property": ["HSE06 single point with band energies (18 atoms, 60 k-points, bands at 6 k-points): 37 s on 32 vCPUs (AMD EPYC).", "r²SCAN+SOC single point with band energies (18 atoms, 32 k-points, with a search for the band edges over many further k-points): 21 s on 16 vCPUs (AMD EPYC).", "Together these used 25 vCPU-minutes.", "Of these, the runs added for a study of the band edges with spin–orbit coupling (methods run: r²SCAN+SOC) used 5.6 vCPU-minutes.", "A calculation may also rest on runs that weren't added for it."]}}